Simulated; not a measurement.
{"formula": "CuCdPtO4", "space_group": "Imma", "property": "magnetic ground state among collinear orders", "method": {"name": "r²SCAN", "program": "dft", "known_error": "On insulators without a U in our tests, it told rightly whether a magnet has a net moment or is an antiferromagnet in 124 of 135, missed measured ordered moments by 0.4 μB on average, and gave an order to 9 of 22 that really have none. Its competing phases and elements may have used any of our builds. Put on one zero, their energies agreed within 0.13 meV per atom in nine of ten, but about one magnetic run in fifty ended in another state."}, "notes": ["The moments are spins alone, and a site's is that within a sphere whose radius is about 0.4 of its atom's shortest bond.", "A label such as O1 counts that element's sites, in the structure's order.", "The values with spin–orbit coupling rest on a further run, with no atom moved and the spins started along c. All the others leave it out.", "r²SCAN binds monovalent Cu in oxides too weakly against divalent Cu and the metal, by about 0.1 eV for each Cu atom in our test against measurement. So it makes Cu₂O unstable against CuO and Cu, though the real one is stable."], "caution": "Some of these results are doubtful; see the notes after them.", "structure": {"cell": {"a": 5.793, "b": 6.224, "c": 9.523}, "sites": [["Cu", "4c", 0.25, 0.25, 0.25], ["Cd", "4e", 0, 0.25, 0.6627], ["Pt", "4a", 0, 0, 0], ["O", "8h", 0, 0.0418, 0.2106], ["O", "8i", 0.2224, 0.25, 0.9918]], "relaxed_in": "r²SCAN", "starting_structure": "a calculated one from the Alexandria database"}, "values": {"magnetic_order": "antiferromagnetic", "kind_of_order_is_decided_in_this_method": true, "net_moment_μB_per_formula_unit": 0.0, "site_moments_μB": {"Cu": [0.64, -0.64], "O1": [0.15, -0.15, 0.0]}, "with_spin_orbit": {"sizes_of_spin_moments_μB": {"Cu": 0.64}}, "without_it_on_the_same_k_points": {"sizes_of_spin_moments_μB": {"Cu": 0.64}}, "list_of_orders": [{"order": "the ground state's order (spins opposed in half of the Cu–Cu pairs at 2.89 Å, half at 5.69 Å and all at 6.22 Å)", "energy_meV_per_magnetic_atom": -8.5}, {"order": "spins opposed in half of the Cu–Cu pairs at 2.89 Å, half at 5.69 Å and none at 6.22 Å", "energy_meV_per_magnetic_atom": -5.8}, {"order": "spins opposed in half of the Cu–Cu pairs at 2.89 Å, none at 5.69 Å and none at 6.22 Å", "energy_meV_per_magnetic_atom": -5.8}, {"order": "spins opposed in none of the Cu–Cu pairs at 2.89 Å, half at 5.69 Å and all at 6.22 Å", "energy_meV_per_magnetic_atom": -2.8}, {"order": "parallel spins", "energy_meV_per_magnetic_atom": 0}, {"order": "spins opposed in all of the Cu–Cu pairs at 2.89 Å, half at 5.69 Å and all at 6.22 Å", "energy_meV_per_magnetic_atom": 2.7}]}, "ground_state": {"method": "r²SCAN", "program": "dft", "energy_above_hull_meV_per_atom": 22}, "notes_on_the_results": {"notes": ["By their coarse meshes of k-points, the list's energies can be several meV off.", "Spins are opposed in half of the Cu–Cu pairs at 2.90 Å. The spins form (110) layers 2.1 Å apart, two up and two down.", "This is the lowest state found from ten collinear starts. The list's distances and energies, per Cu, are from rougher runs with fewer k-points, on the structure relaxed from parallel spins. With the two compared states relaxed and with the full k-points, this state lies 9.2 meV per Cu below parallel spins. The list leaves out further states, from +0.9 up.", "Without a U, the gap in r²SCAN of a compound with moments on an open d shell can be several times too narrow."]}}